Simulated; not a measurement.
{"formula": "W4O4(PO4)5", "space_group": "Cc", "property": "Bader charges", "method": {"name": "r²SCAN+U (U = 3 eV on W), with Bader's analysis of the density", "program": "our DFT code", "known_error": "In our tests on over 100 crystals, our DFT code's and VASP's mean charges of an element differed by 0.01 e in the median, and by about 0.3 e at most, in perchlorates, where our DFT code's match a calculation with all the electrons."}, "notes": ["Sites are numbered by element in the order of the structure's list, and are given only where an element's atoms differ by 0.05 e or more.", "A Bader charge is not an oxidation state: in a salt it's usually smaller, and in an alloy it also counts how the atoms share the space.", "Our own script averages the atoms' charges, and gives any maximum of the density on a bond between two like atoms of a non-metal or metalloid to those atoms.", "The values leave out spin–orbit coupling.", "The remaining notes are on the crystal's structure and ground state.", "The gap in r²SCAN+U may be too narrow, but a U on Mo or W can also open a gap in a crystal that is really a metal.", "The magnetic orders were compared without spin–orbit coupling, which is strong on W, and can change which is lowest.", "r²SCAN+U can choose the wrong magnetic order, or give one to a crystal that really has none.", "A U can give moments to a compound with one d electron that really has none, as it does the metal SrVO₃, and VO₂, whose ions really pair."], "caution": "The crystal's structure or ground state is in some doubt; see the notes after the results.", "structure": {"cell": {"a": 17.459, "b": 8.35, "c": 14.994, "beta": 119.39}, "sites": [["W", "4a", 0, 0.1855, 0], ["W", "4a", 0.0592, 0.3046, 0.3285], ["W", "4a", 0.2608, 0.3058, 0.8047], ["W", "4a", 0.3165, 0.1918, 0.1305], ["P", "4a", 0.1454, 0.3261, 0.9175], ["P", "4a", 0.1588, 0.0996, 0.5657], ["P", "4a", 0.172, 0.3288, 0.215], ["P", "4a", 0.4054, 0.0079, 0.8548], ["P", "4a", 0.4128, 0.4881, 0.7743], ["O", "4a", -0.0018, 0.0959, 0.2938], ["O", "4a", 0.067, 0.2504, 0.9159], ["O", "4a", 0.0785, 0.0055, 0.0457], ["O", "4a", 0.0912, 0.31, 0.1065], ["O", "4a", 0.1286, 0.4927, 0.3924], ["O", "4a", 0.1358, 0.1963, 0.4706], ["O", "4a", 0.1475, 0.2443, 0.2914], ["O", "4a", 0.169, 0.2405, 0.8448], ["O", "4a", 0.1809, 0.4937, 0.7369], ["O", "4a", 0.1839, 0.1977, 0.6597], ["O", "4a", 0.2258, 0.3241, 0.0282], ["O", "4a", 0.2349, 0.0159, 0.0837], ["O", "4a", 0.2518, 0.2513, 0.2209], ["O", "4a", 0.323, 0.0878, 0.8405], ["O", "4a", 0.3278, 0.3889, 0.9197], ["O", "4a", 0.3396, 0.3673, 0.7427], ["O", "4a", 0.3688, 0.1361, 0.0668], ["O", "4a", 0.3903, 0.0775, 0.2562], ["O", "4a", 0.3885, 0.3828, 0.1916], ["O", "4a", 0.4286, 0.4262, 0.3728], ["O", "4a", 0.4339, 0.1196, 0.4394], ["O", "4a", 0.4444, 0.3651, 0.5611], ["O", "4a", 0.4819, 0.1268, 0.8848], ["O", "4a", 0.492, 0.1129, 0.7133]], "relaxed_in": "r²SCAN+U (U = 3 eV on W)", "starting_structure": "a calculated one from the Materials Project"}, "values": {"mean_charges_e": {"W": 3.16, "P": 3.92, "O": -1.34}, "charges_of_unlike_sites_e": {"W1": 3.26, "W2": 3.24, "W3": 2.9, "W4": 3.24, "O1": -1.43, "O2": -1.52, "O3": -1.42, "O4": -1.42, "O5": -1.42, "O6": -1.49, "O7": -1.39, "O8": -1.47, "O9": -1.49, "O10": -1.51, "O11": -1.41, "O12": -1.42, "O13": -1.53, "O14": -1.48, "O15": -0.86, "O16": -1.49, "O17": -0.77, "O18": -1.42, "O19": -1.42, "O20": -1.42, "O21": -1.42, "O22": -0.79, "O23": -1.44, "O24": -0.8}, "mean_basin_volumes_Å3": {"W": 9.2, "P": 2.7, "O": 15.7}}, "ground_state": {"method": "r²SCAN+U", "program": "our DFT code", "energy_above_hull_meV_per_atom": 7, "magnetic_order": "ferromagnetic", "kind_of_order_is_decided_in_this_method": false}, "notes_on_the_results": {"notes": ["The basins leave out 10% of the cell, where the density is under 0.001 electrons per bohr³.", "The remaining notes are on the crystal's structure and ground state.", "The magnetic order is undecided, since the lowest states are too close to rank with confidence. The spins lie 8.2 Å or more apart and hardly couple, so they would be paramagnetic at all but the lowest temperatures."]}, "run_times": {"this_property": ["Our DFT code, r²SCAN+U single point with Bader charges (66 atoms, 48 k-points, spin-polarised): 5.0 min on 16 vCPUs (AMD EPYC)."]}}